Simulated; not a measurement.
{"formula": "LaCu3Al5", "space_group": "Cmcm", "property": "relaxed structure and formation energy", "method": {"name": "r²SCAN", "program": "dft", "known_error": "On alloys and other crystals with few anions or none in our tests, it missed measured formation enthalpies by 0.05 eV per atom and volumes by 1.5% on average. Its competing phases and elements may have used any of our builds. Put on one zero, their energies agreed within 0.13 meV per atom in nine of ten, but about one magnetic run in fifty ended in another state."}, "notes": ["A learned potential took the relaxation's first steps, and DFT finished it. No distortion of lower symmetry was looked for, except any that an order of spins or orbitals brings, so the crystal may be unstable against one.", "The hull is built from a list of measured and predicted phases of these elements, in the same method. Most of those were relaxed by a learned potential and then loosely by DFT, which in a few left the potential's cell as it was.", "In our tests the cohesive energies of 22 transition metals missed by 0.4 eV per atom on average, and a compound carries its elements' errors in proportion.", "The states at the Fermi level are averaged over about 0.1 eV.", "A label such as Cu1 counts that element's sites, in the structure's order.", "The formation energy is relative to double hcp La, fcc Cu and fcc Al.", "Our list of phases has no other structure of this formula, so none was compared."], "structure": {"cell": {"a": 3.981, "b": 12.491, "c": 12.48}, "sites": [["La", "4c", 0, 0.1611, 0.25], ["Cu", "4c", 0, 0.874, 0.25], ["Cu", "8f", 0, 0.3898, 0.5425], ["Al", "4a", 0, 0, 0], ["Al", "8f", 0, 0.1994, 0.5651], ["Al", "8f", 0, 0.4428, 0.1489]], "relaxed_in": "r²SCAN", "before_relaxation": {"source": "a calculated one from the Alexandria database", "space_group": "Cmcm", "cell": {"a": 3.985, "b": 12.598, "c": 12.601}, "sites": [["La", "4c", 0, 0.1601, 0.25], ["Cu", "4c", 0, 0.8737, 0.25], ["Cu", "8f", 0, 0.389, 0.5436], ["Al", "4a", 0, 0, 0], ["Al", "8f", 0, 0.1992, 0.5662], ["Al", "8f", 0, 0.4442, 0.1489]]}}, "values": {"formation_energy_eV_per_atom": -0.363, "energy_above_hull_meV_per_atom": 51, "cohesive_energy_eV_per_atom": 4.09, "band_gap_eV": 0.0, "states_at_fermi_level_per_eV_per_atom": 0.21, "unenhanced_sommerfeld_coefficient_mJ_per_K2_per_mol_of_atoms": 0.49, "density_g_per_cm3": 4.97, "volume_Å3_per_atom": 17.24, "magnetic_order": "none", "dimensions_of_bonding": 3, "is_polar": false, "nearest_neighbours_Å": {"Cu–Al": 2.39, "La–Cu": 3.32}, "neighbours": {"La": "7 Cu (2 at 3.32, 4 at 3.33 and 1 at 3.59 Å), 14 Al at 3.51 to 3.96 Å and 2 La at 3.98 Å", "Cu1": "6 Al (2 at 2.48 and 4 at 2.51 Å) and 3 La (2 at 3.32 and 1 at 3.59 Å) [2 more Al at 3.49 Å]", "Cu2": "7 Al (1 at 2.39, 4 at 2.48 and 2 at 2.65 Å), 1 Cu at 2.95 Å and 2 La at 3.33 Å", "Al1": "4 Cu at 2.48 Å, 6 Al (2 at 2.62 and 4 at 2.82 Å) and 2 La at 3.71 Å [2 more Cu at 3.49 Å]", "Al2": "4 Cu (1 at 2.39, 1 at 2.48 and 2 at 2.65 Å), 5 Al (1 at 2.62, 2 at 2.86 and 2 at 2.87 Å) and 2 La at 3.51 Å", "Al3": "4 Cu (2 at 2.48 and 2 at 2.51 Å), 5 Al (1 at 2.52, 2 at 2.82 and 2 at 2.87 Å) and 3 La (2 at 3.60 and 1 at 3.74 Å)"}, "lowest_mixture_of_other_formulas": [{"formula": "LaCu2Al5", "space_group": "Immm", "share_of_atoms": 0.667, "formation_energy_eV_per_atom": -0.417, "structure_is_from": "Alexandria"}, {"formula": "LaCu6Al5", "space_group": "Fddd", "share_of_atoms": 0.333, "formation_energy_eV_per_atom": -0.406, "structure_is_by_analogy": true}], "energy_above_that_mixture_meV_per_atom": 51}, "notes_on_the_results": {"notes": ["No lower state came from starting with parallel or opposed spins.", "Its electrons could fill whole bands, but these overlap the next by at least 1.97 eV."]}, "run_times": {"relaxation_and_ground_state": ["The learned potential PET-MAD, first guess at the structure, which DFT may not use (18 atoms): 14 s on 4 vCPUs (AMD EPYC).", "r²SCAN single point, 2 runs (18 atoms): 13 s (96 k-points, light settings) and 22 s (40 k-points, spin-polarised) on 4 vCPUs (AMD EPYC).", "r²SCAN single point, 9 runs: from 8 s (18 atoms, 96 k-points, spin-polarised, light settings) to 27 s (36 atoms, 48 k-points, spin-polarised, light settings) on 16 vCPUs (AMD EPYC), summing to 2.5 min.", "r²SCAN relaxation, 2 runs (18 atoms): 14 s (180 k-points, 5 steps) and 16 s (324 k-points, 4 steps) on 16 vCPUs (AMD EPYC).", "r²SCAN single point with band energies (18 atoms, 180 k-points, bands at 147 k-points): 14 s on 16 vCPUs (AMD EPYC).", "Together these used 56 vCPU-minutes."]}}